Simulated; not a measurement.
{"formula": "Ni2B", "space_group": "I4/mcm", "property": "relaxed structure and ground state", "method": {"name": "vdW-DF3-opt2", "program": "VASP 6.6.1", "in_general": "The crystal is relaxed with density functional theory in VASP, a plane-wave PAW code, using vdW-DF3-opt2, a nonlocal van der Waals functional, with spin. DFT starts from a learned potential's guess (PET-MAD or PET-OMat) where that lies near the starting structure, and from the starting structure too where the guess goes far. A few collinear magnetic orders are tried wherever a moment survives, and the relaxation keeps the starting symmetry unless such an order lowers it. All this is at 0 K, for perfectly ordered crystals, without zero-point energy, spin–orbit coupling or a Hubbard U. VASP gives the energies, forces and stresses, and our own optimiser moves the atoms and the cell, with the stress corrected for the finite cutoff."}, "values": {"volume_Å3_per_atom": 8.67, "density_g_per_cm3": 8.19, "formation_energy_eV_per_atom": -0.288, "band_gap_eV": 0.0, "magnetic_order": "none"}, "structure": {"cell": {"a": 4.947, "c": 4.248}, "sites": [["Ni", "8h", 0.1692, 0.6692, 0], ["B", "4a", 0, 0, 0.25]], "relaxed_in": "vdW-DF3-opt2", "starting_structure": "a measured one from the Crystallography Open Database", "before_relaxation": {"space_group": "I4/mcm", "cell": {"a": 4.991, "c": 4.247}, "sites": [["Ni", "8h", 0.1677, 0.6677, 0], ["B", "4a", 0, 0, 0.25]]}}, "measured": ["Measured at an unlisted temperature: a = 4.991 Å and c = 4.247 Å (Havinga et al., Journal of the Less Common Metals, 1972; COD 1511265). The relaxed volume is 1.7% smaller. In the measured cell, the relaxed fractional coordinates put every atom within 0.02 Å of its measured place."], "notes_on_the_results": {"notes": ["Relaxed Ni₂B: space group I4/mcm, 6 atoms in the primitive cell, 8.67 Å³ per atom, 8.19 g/cm³", "Neighbours: Ni has 4 B at 2.12 Å and 11 Ni at 2.37 to 2.70 Å. B has 8 Ni at 2.12 Å and 2 B at 2.12 Å.", "Formation energy: −0.288 eV per atom, from ferromagnetic fcc Ni (space group Fm-3m) and α-rhombohedral B (space group R-3m).", "Magnetism: no moments. No lower state came from starting with parallel spins.", "Band gap (vdW-DF3-opt2): none, so it is a metal. The density of states at the Fermi level, averaged over about 0.1 eV, is 0.61 per eV per atom."]}, "run_times": {"this_calculation": ["VASP, vdW-DF3-opt2 single point, 5 runs (6 atoms): from 25 s (8×8×8 k-mesh, light settings) to 71 s (864 k-points) on 16 vCPUs, summing to 4.2 min.", "The learned potential PET-OMat, finite-difference Hessian to precondition DFT's relaxation, 2 runs (6 atoms): 10 s each on 4 vCPUs (AMD EPYC).", "VASP, vdW-DF3-opt2 relaxation, 2 runs (6 atoms, 3 steps): 1.8 min (360 k-points) and 3.0 min (864 k-points) on 16 vCPUs (AMD EPYC).", "VASP, vdW-DF3-opt2 single point with band energies (6 atoms, 864 k-points, bands at 216 k-points): 89 s on 16 vCPUs (AMD EPYC).", "Together these used 2.8 vCPU-hours."]}}